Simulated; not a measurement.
{"material": "amorphous SiO₂/largely crystalline HfO₂ with an oxide layer of 75% Ga and 25% Ba", "family": "dipole layers between amorphous silica and largely crystalline hafnia", "design": {"dopant": "Ga", "codopant": "Ba", "share": 25}, "added_cations_1e14_per_cm2": {"Ba": 1.81, "Ga": 5.44}, "method": "Learned potentials made this structure. NEP89 quenched the two films, and PET-MAD relaxed them, and then, with every mass set to 25 u, melted the middle of the stack at 5000 K, held it at 3200 K for 4.5 ps, cooled it to 1400 K in 9 ps and then to 100 K, and relaxed it. r²SCAN at 500 eV (PAW, Γ point, dipole correction) then relaxed it for up to 12 steps, towards 0.12 eV/Å. Atoms tagged 0 stayed where the potentials put them, and those tagged 2 moved as one body. The undoped stacks' and crystalline oxides' values were calculated beforehand in the DFT code, with the same PAW files. A threshold shift is the vacuum step of a blank, which is the same stack with a layer of HfO₂, less this stack's.", "check_against_measurements": "This method missed its check: for six elements, differences between mean shifts were 0.32 V off, where 0.25 was allowed and predicting no change gives 0.44. That supports a large change's direction, and not its size. The other quantities are unchecked. No measured shift was compared for Ba. No measured shift was compared for Ga.", "limits": "There is no silicon channel, gate metal or fixed charge, and the layer was put at the interface by hand. The potentials have no explicit long-range electrostatics. PET-MAD's energies favour large dipoles more than r²SCAN's do, so it probably exaggerates differences between layers. The slab's free faces can set its gap. The melt's height is fixed by an assumed volume for each oxide, which the added thickness mostly repeats.", "note": "This is one small glass. Its step scatters from glass to glass by 0.6 to 1.2 V, depending on the layer, so only the mean of many is a prediction. A state's shares are as the DFT code divides it among the atoms, and another division would give other shares.", "zero_of_the_shifts": "The blank only adds HfO₂ to HfO₂, which should shift nothing, yet its vacuum step lies 0.26 ± 0.05 V from that of the stack with no layer, for an unknown cause. So the zero of these shifts is unsure by about that much, and those from the blank were mostly more negative than the measured ones.", "threshold_shift_of_all_cells_V": {"mean": -0.39, "standard_error": 0.079, "cells": 128, "mean_from_the_stack_with_no_layer": -0.126}, "r2SCAN": {"vacuum_step_hafnia_less_silica_eV": -0.331, "slab_gap_eV": 4.002, "highest_filled_state_shares": {"Si": 0.0, "O": 0.96, "Hf": 0.04, "Ba": 0.0, "Ga": 0.0}, "lowest_empty_state_shares": {"Si": 0.06, "O": 0.6, "Hf": 0.18, "Ba": 0.02, "Ga": 0.14}, "threshold_shift_V": -1.195, "largest_force_left_eV_per_angstrom": 0.109, "dopants": {"Ba": {"effective_coordination_number": 7.19, "oxygen_bond_angstrom": 2.798, "share_of_its_oxygens_on_Si": 0.8, "share_of_its_oxygens_on_Hf": 0.33}, "Ga": {"effective_coordination_number": 4.05, "oxygen_bond_angstrom": 1.856, "share_of_its_oxygens_on_Si": 0.41, "share_of_its_oxygens_on_Hf": 0.59}}, "Si_O_Si_bridges": 39, "oxygens_on_one_Si": 18, "O_O_bonds": 0}, "structure_from_the_learned_potentials": {"cell_angstrom": [10.5, 10.5, 29.0], "elements": "Si Si O O Si O Si O Si Si O O O O O O Si O O Si O O Si O O O O O Si O O O O Si O O Si Si O O Si O Si Si O O Si Si O O O O O O Si O O O O O O O Si O O Si O Si Si O O Si O O O Hf Hf O Hf Hf O Hf Hf O O O O O O Hf O O O O O O O O O Hf Hf O O O Hf Hf O O O Hf O O O O Hf O Hf O O Hf Hf O Hf Hf Hf Hf O O O O O Hf O Hf O O O O O Hf O O O Hf Ba O Ga O Ga Ga O O O Ga O O Ga O O Ga O Ba O", "tags": "1010111100011110001000011011000000011001111000111010100111000110000100011122122211121221221112212221211211121222212111221211212111222211212111221111111111111111111", "positions_angstrom": [[0.162, 1.598, 14.012], [3.743, 7.962, 6.298], [9.317, 6.365, 13.869], [6.683, 7.696, 8.193], [8.014, 6.663, 12.898], [1.304, 7.874, 9.607], [6.207, 8.333, 11.403], [2.716, 5.618, 9.33], [7.82, 4.75, 7.351], [2.595, 2.684, 7.627], [5.491, 1.182, 6.464], [1.78, 0.358, 10.866], [1.878, 4.985, 15.081], [4.927, 2.941, 12.855], [6.08, 9.751, 10.529], [7.615, 5.301, 8.869], [2.109, 6.927, 8.607], [10.08, 1.79, 8.463], [6.036, 6.97, 10.512], [6.416, 6.373, 9.077], [4.412, 10.348, 8.426], [3.906, 3.559, 7.946], [4.159, 0.345, 6.89], [8.216, 3.828, 15.087], [7.888, 5.313, 12.002], [9.396, 4.462, 7.187], [3.309, 5.112, 12.829], [4.211, 1.13, 10.578], [6.806, 7.455, 6.581], [1.114, 6.364, 7.475], [6.284, 1.548, 8.961], [2.072, 2.208, 9.063], [2.573, 7.153, 5.446], [4.028, 4.717, 9.067], [5.128, 5.672, 8.414], [4.355, 6.317, 15.043], [10.182, 8.047, 9.717], [6.64, 1.864, 7.395], [7.368, 5.939, 6.325], [1.598, 1.816, 14.69], [0.22, 0.184, 11.339], [10.234, 3.095, 13.462], [7.436, 2.758, 16.036], [9.496, 8.738, 6.653], [3.752, 9.564, 5.998], [1.523, 3.654, 6.954], [2.652, 1.668, 10.467], [9.69, 2.625, 9.824], [4.463, 4.182, 10.538], [0.493, 5.216, 5.258], [5.768, 0.229, 17.91], [6.892, 3.44, 7.118], [9.826, 1.465, 10.965], [9.544, 8.254, 8.214], [1.056, 6.641, 5.883], [9.497, 6.777, 10.382], [7.687, 8.064, 12.075], [10.062, 9.366, 10.692], [3.296, 7.754, 7.862], [2.926, 1.389, 6.737], [8.011, 1.134, 6.998], [2.588, 2.77, 11.655], [3.867, 3.784, 12.039], [10.473, 7.84, 5.7], [5.292, 7.533, 5.965], [9.605, 1.288, 6.969], [10.063, 10.273, 6.588], [5.322, 0.4, 9.63], [0.107, 3.94, 6.25], [7.954, 8.522, 6.111], [10.096, 2.412, 5.861], [2.936, 5.909, 14.201], [5.526, 4.595, 19.14], [2.159, 9.754, 15.286], [1.978, 3.804, 21.925], [8.698, 0.302, 23.307], [6.926, 3.107, 18.841], [4.697, 7.308, 21.732], [3.451, 0.305, 23.317], [6.112, 2.054, 22.206], [2.93, 10.432, 18.077], [10.079, 4.59, 14.801], [1.629, 5.27, 17.149], [9.949, 3.807, 21.721], [5.004, 7.194, 18.227], [9.948, 0.306, 21.725], [4.747, 2.058, 23.683], [0.473, 9.336, 17.28], [4.697, 0.308, 21.729], [0.865, 5.555, 22.207], [6.77, 1.515, 15.235], [8.695, 10.485, 18.784], [0.401, 1.857, 20.021], [9.946, 7.306, 21.722], [1.978, 7.307, 21.927], [6.271, 3.56, 16.894], [9.996, 2.057, 23.681], [7.556, 9.056, 23.731], [7.555, 5.55, 23.736], [2.166, 0.859, 16.41], [6.112, 9.055, 22.209], [5.058, 8.356, 12.539], [3.481, 2.093, 19.583], [2.305, 2.055, 23.742], [8.412, 7.317, 15.826], [9.391, 10.48, 16.68], [8.647, 3.839, 19.258], [2.306, 9.055, 23.741], [2.037, 7.262, 17.227], [3.45, 7.305, 23.319], [7.227, 0.304, 21.915], [4.697, 3.812, 21.731], [1.977, 0.305, 21.929], [3.428, 8.997, 19.982], [0.864, 2.054, 22.21], [0.099, 3.947, 16.622], [5.375, 5.582, 17.232], [3.097, 5.985, 19.988], [9.996, 9.051, 23.681], [8.701, 7.301, 23.308], [10.263, 2.998, 18.478], [7.554, 2.052, 23.73], [1.949, 8.798, 18.615], [1.005, 8.169, 15.518], [0.864, 9.054, 22.21], [4.45, 0.367, 19.575], [7.228, 3.805, 21.916], [0.366, 1.346, 17.394], [7.012, 6.98, 14.229], [9.657, 8.905, 15.187], [7.224, 7.303, 21.923], [3.45, 3.804, 23.318], [9.996, 5.552, 23.678], [8.7, 3.802, 23.306], [5.261, 9.433, 15.065], [3.492, 4.606, 17.493], [4.747, 5.556, 23.693], [0.638, 9.196, 20.034], [2.304, 5.555, 23.738], [3.476, 4.085, 19.568], [7.223, 6.168, 16.864], [6.114, 1.815, 20.071], [4.749, 9.057, 23.687], [6.11, 5.552, 22.214], [7.404, 2.656, 12.583], [8.201, 3.205, 10.119], [9.008, 5.015, 10.461], [7.837, 8.964, 16.968], [5.492, 0.423, 16.092], [4.308, 7.381, 19.89], [6.062, 9.153, 20.041], [9.508, 1.116, 15.025], [3.971, 1.394, 15.896], [5.31, 7.812, 14.309], [2.106, 7.285, 14.032], [10.249, 6.444, 16.201], [7.076, 9.533, 18.587], [0.307, 0.33, 12.949], [1.338, 4.248, 18.892], [10.093, 0.21, 19.891], [0.024, 3.996, 10.075], [3.642, 0.401, 13.362], [8.277, 2.133, 17.313]]}, "structure_after_r2SCAN": {"cell_angstrom": [10.5, 10.5, 29.0], "elements": "Si Si O O Si O Si O Si Si O O O O O O Si O O Si O O Si O O O O O Si O O O O Si O O Si Si O O Si O Si Si O O Si Si O O O O O O Si O O O O O O O Si O O Si O Si Si O O Si O O O Hf Hf O Hf Hf O Hf Hf O O O O O O Hf O O O O O O O O O Hf Hf O O O Hf Hf O O O Hf O O O O Hf O Hf O O Hf Hf O Hf Hf Hf Hf O O O O O Hf O Hf O O O O O Hf O O O Hf Ba O Ga O Ga Ga O O O Ga O O Ga O O Ga O Ba O", "tags": "1010111100011110001000011011000000011001111000111010100111000110000100011122122211121221221112212221211211121222212111221211212111222211212111221111111111111111111", "positions_angstrom": [[0.271, 1.497, 14.03], [3.743, 7.962, 6.298], [9.363, 6.269, 13.829], [6.683, 7.696, 8.193], [8.054, 6.604, 12.884], [1.301, 7.873, 9.602], [6.232, 8.305, 11.413], [2.718, 5.619, 9.328], [7.82, 4.75, 7.351], [2.595, 2.684, 7.627], [5.491, 1.182, 6.464], [1.77, 0.319, 10.795], [2.016, 4.809, 15.101], [5.02, 2.823, 12.77], [6.099, 9.732, 10.531], [7.615, 5.301, 8.869], [2.109, 6.927, 8.607], [10.08, 1.79, 8.463], [6.038, 6.956, 10.512], [6.416, 6.373, 9.077], [4.412, 10.348, 8.426], [3.906, 3.559, 7.946], [4.159, 0.345, 6.89], [8.333, 3.674, 15.077], [7.891, 5.272, 11.973], [9.396, 4.462, 7.187], [3.422, 5.0, 12.825], [4.211, 1.092, 10.565], [6.806, 7.455, 6.581], [1.114, 6.364, 7.475], [6.284, 1.548, 8.961], [2.072, 2.208, 9.063], [2.573, 7.153, 5.446], [4.028, 4.717, 9.067], [5.128, 5.672, 8.414], [4.438, 6.19, 15.031], [10.179, 8.034, 9.716], [6.64, 1.864, 7.395], [7.368, 5.939, 6.325], [1.711, 1.613, 14.718], [0.233, 0.153, 11.323], [10.392, 3.008, 13.498], [7.554, 2.586, 16.007], [9.496, 8.738, 6.653], [3.752, 9.564, 5.998], [1.523, 3.654, 6.954], [2.654, 1.629, 10.455], [9.699, 2.607, 9.832], [4.477, 4.143, 10.509], [0.493, 5.216, 5.258], [5.956, 0.095, 17.91], [6.892, 3.44, 7.118], [9.835, 1.442, 10.966], [9.544, 8.254, 8.214], [1.056, 6.641, 5.883], [9.499, 6.751, 10.351], [7.716, 8.02, 12.068], [10.044, 9.347, 10.684], [3.296, 7.754, 7.862], [2.926, 1.389, 6.737], [8.011, 1.134, 6.998], [2.622, 2.713, 11.656], [3.935, 3.688, 12.005], [10.473, 7.84, 5.7], [5.292, 7.533, 5.965], [9.605, 1.288, 6.969], [10.063, 10.273, 6.588], [5.335, 0.384, 9.631], [0.107, 3.94, 6.25], [7.954, 8.522, 6.111], [10.096, 2.412, 5.861], [3.029, 5.756, 14.202], [5.695, 4.393, 19.13], [2.341, 9.546, 15.201], [2.18, 3.557, 21.902], [8.9, 0.056, 23.284], [7.07, 2.879, 18.822], [4.899, 7.061, 21.708], [3.653, 0.058, 23.293], [6.314, 1.807, 22.183], [3.14, 10.212, 18.063], [10.172, 4.498, 14.844], [1.804, 5.07, 17.163], [10.151, 3.56, 21.698], [5.129, 6.983, 18.198], [10.15, 0.059, 21.702], [4.949, 1.811, 23.66], [0.729, 9.273, 17.227], [4.899, 0.062, 21.706], [1.067, 5.308, 22.184], [6.842, 1.389, 15.178], [8.89, 10.321, 18.77], [0.602, 1.632, 19.995], [10.148, 7.059, 21.699], [2.18, 7.06, 21.904], [6.405, 3.386, 16.88], [10.198, 1.81, 23.658], [7.758, 8.809, 23.708], [7.757, 5.304, 23.713], [2.284, 0.59, 16.418], [6.314, 8.808, 22.186], [5.093, 8.319, 12.551], [3.671, 1.881, 19.581], [2.507, 1.808, 23.719], [8.495, 7.203, 15.786], [9.535, 10.349, 16.663], [8.78, 3.608, 19.256], [2.508, 8.808, 23.718], [2.134, 7.066, 17.202], [3.652, 7.058, 23.295], [7.429, 0.058, 21.892], [4.899, 3.565, 21.708], [2.179, 0.058, 21.905], [3.599, 8.778, 19.978], [1.066, 1.808, 22.187], [0.198, 3.836, 16.656], [5.52, 5.377, 17.214], [3.252, 5.781, 19.935], [10.198, 8.804, 23.658], [8.903, 7.054, 23.285], [10.429, 2.819, 18.496], [7.756, 1.805, 23.707], [2.149, 8.584, 18.599], [1.125, 8.013, 15.504], [1.066, 8.807, 22.187], [4.627, 0.154, 19.567], [7.43, 3.558, 21.893], [0.51, 1.219, 17.354], [7.057, 6.897, 14.204], [9.796, 8.796, 15.195], [7.426, 7.056, 21.9], [3.652, 3.558, 23.294], [10.198, 5.305, 23.655], [8.902, 3.555, 23.283], [5.409, 9.309, 15.079], [3.648, 4.39, 17.477], [4.949, 5.309, 23.67], [0.813, 8.958, 19.99], [2.506, 5.308, 23.714], [3.651, 3.871, 19.579], [7.349, 6.0, 16.788], [6.308, 1.582, 20.066], [4.951, 8.81, 23.664], [6.312, 5.306, 22.191], [7.524, 2.583, 12.623], [8.212, 3.188, 10.101], [9.015, 4.991, 10.458], [7.989, 8.817, 16.97], [5.612, 0.29, 16.103], [4.484, 7.166, 19.88], [6.238, 8.931, 20.009], [9.595, 1.014, 15.018], [4.067, 1.223, 15.918], [5.349, 7.711, 14.307], [2.157, 7.095, 14.005], [10.326, 6.315, 16.141], [7.262, 9.392, 18.591], [0.364, 0.266, 12.922], [1.509, 4.033, 18.901], [10.3, -0.008, 19.871], [0.037, 3.972, 10.091], [3.772, 0.372, 13.372], [8.389, 1.924, 17.266]]}, "run_times": ["melt and quench of 2 cells with the learned potential PET-MAD, 64 runs (163 atoms): 2,168 to 7,586 s each on 4 vCPUs (AMD EPYC, Intel Xeon).", "r²SCAN relaxation, 128 runs (163 atoms): 116 to 710 s each on 16 vCPUs (AMD EPYC, Intel Xeon).", "HSE06 single point, 4 runs (163 atoms): 454 to 679 s each on 16 vCPUs (AMD EPYC)."]}